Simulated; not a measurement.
{"formula": "Na2ZnAlF7", "space_group": "Imma", "property": "large polarons", "method": {"name": "r²SCAN, by Fröhlich's model and Feynman's solution of it, from the band masses, the Born charges and the vibrations at Γ", "program": "dft", "known_error": "In our tests on six simple semiconductors and halides, the electrons' coupling lay within 20% of the value that follows from measurements in five (listed by Devreese, arXiv:cond-mat/0004497) and was half of it in CuCl (whose measured phonon we took from memory), and holes, edges of d or f bands and compounds of Pb, Bi or Po weren't tested."}, "notes": ["The remaining notes are on the crystal's structure and ground state.", "The gap of a halide in r²SCAN is typically 25 to 35% too narrow, by our tests."], "structure": {"cell": {"a": 7.052, "b": 10.104, "c": 7.352}, "sites": [["Na", "4a", 0, 0, 0], ["Na", "4c", 0.25, 0.25, 0.25], ["Zn", "4d", 0.25, 0.25, 0.75], ["Al", "4b", 0, 0, 0.5], ["F", "4e", 0, 0.25, 0.8745], ["F", "8h", 0, 0.0829, 0.278], ["F", "16j", 0.1862, 0.112, 0.5638]], "relaxed_in": "r²SCAN", "starting_structure": "a measured one from the Crystallography Open Database"}, "values": {"electron_frohlich_coupling": null, "electron_polaron_binding_meV": null, "electron_polaron_mass_m_e": null, "hole_frohlich_coupling": null, "hole_polaron_binding_meV": null, "hole_polaron_mass_m_e": null, "mean_longitudinal_polar_phonon_meV": null}, "ground_state": {"method": "r²SCAN", "program": "dft", "energy_above_hull_meV_per_atom": 7, "magnetic_order": "none"}, "notes_on_the_results": {"notes": ["A vibration at Γ is too near zero to tell whether the crystal would distort. It lies at 13i cm⁻¹, and its kinetic energy is 92% Na. The model can't be solved with that vibration. ε∞, which doesn't depend on the vibrations, is 1.96."]}, "run_times": {"this_property": ["r²SCAN DFPT Γ-point phonons, permittivity and Born charges with their ground state (22 atoms, 45 k-points, further k-points of its own for the field's response): 74 s on 16 vCPUs (Intel Xeon).", "r²SCAN single point with band energies (22 atoms, 45 k-points, bands at 56 k-points): 4 s on 16 vCPUs (AMD EPYC).", "r²SCAN single point with band energies, 2 runs (22 atoms, 45 k-points, bands at 10 k-points): 14 to 16 s each on 4 vCPUs (Intel Xeon).", "Together these used 23 vCPU-minutes."]}}